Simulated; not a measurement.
{"film": "amorphous In–Ga–Zn oxide (In:Ga:Zn = 1:1:4)", "defect": "one H in an oxygen vacancy", "method": "Plane-wave PAW DFT in VASP 6.6.1, with the potentials In_d, Ga_d_GW, Zn, O and H, at 450 eV, in a periodic amorphous cell of about 72 metal atoms, made self-consistent at the one k-point (¼, ¼, ¼). Each run begins with a rough one in PBEsol, which in a charged cell gives a BRMIX warning, as it starts from neutral atoms. Every run is a single point at a structure that r²SCAN relaxed in our DFT code, in a cell that a learned potential had quenched. A defect's structure is a minimum from a search about one site. It needn't be the lowest there, nor its charge the stable one. The cell has one defect for about 100 O, and a uniform background cancels any charge. Its O are matched to the perfect film's by the least movement, which also names any vacant site, and a distance from the defect is from the nearest of that site and its H. r²SCAN and LAK are meta-GGAs, and HSE06 is a screened hybrid. A quadrupole coupling, as NMR sees it, is C_Q = eQV_zz/h, where V_zz is the largest principal value in size of the electric field gradient at the nucleus, with the atoms at rest and no spin. η is that tensor's asymmetry, from 0 to 1, and near 1 the sign of C_Q means little. Q is 2.85783 for ²H, −25.58 for ¹⁷O, 772 for ¹¹⁵In, 107 for ⁷¹Ga and 122 for ⁶⁷Zn, in mb (Pyykkö, Mol. Phys. 116, 1328, 2018), the last good to 8%. The cores are frozen, so their polarisation is left out. The atoms described are any H, any hydroxyl's O, the nearest metal to any H on metal and, where electrons are trapped, the nearby metal or pair of metals whose spheres gain most s electrons in r²SCAN. Beside an H, those must also match the metals that hold the electrons in our DFT code. If that leaves no O or no metal, the most changed one is added, which is that within 4 Å whose 1s level the defect moves most, up or down. In, Ga and Zn count as bonded to O within 2.65, 2.35 and 2.5 Å, and to H within 2.45, 2.2 and 2.25, and H to O within 1.3.", "film's_making": "The film is modelled by 6 cubic, periodic and stoichiometric cells of 156 atoms, with no surface and no hydrogen of their own. A learned potential cooled each from a melt, at 10 K/ps from 1,900 to 700 K, at no pressure. 2 more of this film's cells were dropped for beginning to crystallise. r²SCAN relaxed the cells to zero pressure, though a cube keeps a shear stress of about 1 GPa, and aged them: it put a vacancy (neutral, and +2) or a proton at each O, or a hydride beside each metal atom, relaxed, undid that and relaxed again, and kept any form that was over 0.04 eV lower with no O–O or metal–metal bond. A wider search can still find lower ones. A sputtered or ALD film isn't made so, and its structure may differ.", "known_errors": "Against PySCF's r²SCAN with all electrons in 11 small molecules, the gradients at In, Ga and Zn were on average 10 to 12% too small with the usual potentials, and 2 to 4% with semicore ones, which free the next s and p shells. With either they were about 4% too small at O, and 3% too large at H. In four cells of amorphous InGaZnO₄, semicore potentials raised In's by 10%, Ga's by 9% and Zn's by 4%. No value here is corrected for that. In five defects' cells with the usual potentials, a cutoff of 600 eV or four k-points moved an element's in r²SCAN by under 1% on average. No larger cell was tried, and no second code has repeated a film.", "lab_check": "Against seven measured couplings of Zn, Ga and O in crystalline oxides and hydroxides, r²SCAN's median miss was 20%, which misses our bar of 15%, LAK's 20% and HSE06's 18%. r²SCAN's were 20 to 26% too small at three Ga, 43% at the one Zn, and up to 17% too large at three O. With semicore potentials, which we tried afterwards, its median miss was 18%. We found none at In or H, or in a film.", "series": "Quadrupole couplings: single H atoms in oxygen vacancies in amorphous In–Ga–Zn oxide (In:Ga:Zn = 1:1:4)", "cell": {"name": "cell 6, site 118", "atoms_with_no_defect": "In12 Ga12 Zn48 O84", "side_Å": 12.51, "film's_density_g/cm³": 5.7}, "charge": "+1", "hydrogen_is": "H on metal", "metals_about_the_vacant_site_in_the_perfect_film": "In2Zn2", "atoms_within_4_Å_of_the_defect_or_described_below,_by_their_numbers_in_this_cell,_xyz_in_Å": "the vacant site: 0.40 -0.47 -0.06; H 155: 0.00 0.00 0.00; Zn 46: -0.07 -0.06 1.85; Zn 53: -1.79 -0.44 -0.46; In 10: 1.28 0.86 -1.11; O 144: -1.19 -1.70 1.33; O 143: 2.22 -1.09 -1.62; O 81: -1.21 1.50 1.82; O 107: 0.10 2.68 -1.05; O 128: -1.46 -1.53 -2.05; O 110: 2.99 1.02 0.12; O 138: -2.16 1.01 -1.82; In 2: 2.39 -2.72 -0.27; Ga 14: -0.37 -3.29 0.80; Zn 34: -1.04 2.89 0.47; O 84: 0.34 -3.47 -0.96; O 115: 1.31 -3.14 1.51; O 89: 1.53 0.32 2.87; Zn 62: 3.14 -0.14 1.67; O 86: 0.84 0.86 -3.15; Ga 18: -0.34 -2.85 -2.67; O 88: 3.97 -1.58 0.45; Zn 55: 1.82 -0.79 -3.60; Zn 51: 4.09 -0.41 -1.19; O 99: -3.73 -1.08 -0.44", "nuclei": [{"nucleus": "²H of atom 155", "is": "an H on metal", "neighbours_(and_how_many_O_each_metal_has)": "Zn at 1.86 Å (3 O), Zn at 1.90 Å (4 O), In at 1.90 Å (4 O); nearest O at 2.46 and 2.65 Å", "C_Q_MHz": {"r²SCAN": 0.041, "LAK": 0.042, "HSE06": 0.041}, "η": {"r²SCAN": 0.91, "LAK": 0.9, "HSE06": 0.98}}, {"nucleus": "¹⁷O of atom 84", "is": "the most changed O within 4 Å", "neighbours_(and_how_many_O_each_metal_has)": "Ga at 1.91 Å (4 O), Ga at 1.94 Å (4 O), Zn at 2.04 Å (4 O), In at 2.28 Å (5 O)", "from_the_defect_Å": 3.13, "in_the_perfect_film": "Ga at 1.88 Å (4 O), Zn at 1.95 Å (4 O), In at 2.16 Å (6 O)", "moved_from_there_Å": 0.19, "in_the_perfect_film_in_r²SCAN": {"C_Q_MHz": 2.83, "η": 0.72}, "C_Q_MHz": {"r²SCAN": -2.64, "LAK": -2.52, "HSE06": -2.72}, "η": {"r²SCAN": 0.66, "LAK": 0.64, "HSE06": 0.66}}, {"nucleus": "⁶⁷Zn of atom 46", "is": "the nearest metal to an H on metal", "neighbours": "O at 1.93, 1.94 and 2.05 Å; H at 1.86 Å; nearest metal Zn at 2.91 Å", "from_the_defect_Å": 1.86, "in_the_perfect_film": "O at 1.97, 1.98, 1.99 and 2.09 Å; nearest metal Zn at 2.89 Å", "moved_from_there_Å": 0.13, "in_the_perfect_film_in_r²SCAN": {"C_Q_MHz": 14.9, "η": 0.83}, "C_Q_MHz": {"r²SCAN": 30.7, "LAK": 31.1, "HSE06": 31.1}, "η": {"r²SCAN": 0.28, "LAK": 0.28, "HSE06": 0.3}}], "other_atoms_within_4_Å": {"columns": "the atom (and its neighbours), its distance from the defect in Å, C_Q in MHz in the perfect film in r²SCAN, the same here in r²SCAN, LAK and HSE06, and η here in r²SCAN", "rows": ["Zn 53 (4 O and 1 H, was 5 O) 1.90 -18.1 6.4 6.8 6.8 0.70", "In 10 (4 O and 1 H, was 5 O) 1.90 -174 193 187 207 0.82", "O 144 (GaZn3) 2.44 3.35 3.05 2.90 3.18 0.92", "O 143 (In2Zn2) 2.48 -2.27 -2.69 -2.49 -2.88 0.78", "O 81 (GaZn2) 2.65 4.74 4.34 4.02 4.58 0.05", "O 107 (In2Zn2) 2.88 1.97 2.02 1.97 2.06 0.66", "O 128 (In2GaZn) 2.92 -2.24 -1.81 -1.74 -1.82 0.71", "O 110 (In2Zn2) 3.00 -2.63 3.38 3.24 3.53 0.72", "O 138 (In2Zn2) 3.00 -3.27 -4.08 -3.94 -4.22 0.62", "In 2 (5 O, was 6 O) 3.01 358 214 210 227 0.62", "Ga 14 (4 O) 3.04 15.1 16.3 16.3 16.9 0.37", "Zn 34 (4 O) 3.11 17.9 16.1 16.4 16.5 0.73", "O 115 (InGaZn) 3.23 3.75 3.63 3.33 3.85 0.14", "O 89 (In2Zn2) 3.24 -2.45 -2.36 -2.24 -2.45 0.17", "Zn 62 (4 O) 3.26 34.7 38.8 39.5 39.0 0.43", "O 86 (In2Zn2) 3.37 2.17 2.44 2.24 2.59 0.42", "Ga 18 (4 O) 3.60 -28.9 -26.8 -26.9 -28.1 0.54", "O 88 (InZn3) 3.77 3.16 2.69 2.65 2.77 0.21", "Zn 55 (4 O) 3.83 13.6 21.5 21.9 21.9 0.15", "Zn 51 (5 O) 3.86 22.1 -30.0 -30.6 -31.3 0.78", "O 99 (InGaZn2) 3.91 3.01 3.12 2.94 3.22 0.63"]}, "run_times": ["r²SCAN ground state, with core levels and field gradients, in VASP, 2 runs (156 atoms): 599 to 728 s each on 16 vCPUs (Intel Xeon).", "LAK ground state, with core levels and field gradients, in VASP (156 atoms): 601 s on 16 vCPUs (AMD EPYC).", "HSE06 ground state, with core levels and field gradients, in VASP (156 atoms): 2,513 s on 16 vCPUs (Intel Xeon)."]}